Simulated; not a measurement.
{"formula": "HgCdTe2", "space_group": "Cm", "property": "surface energy and band edges", "of": {"face": "(3 0 -1)", "terminations": ["HgCdTe2, with HgCdTe2 at 2.31 Å beneath it as cut", "HgCdTe2, with HgCdTe2 at 2.31 Å beneath it as cut"]}, "method": {"name": "r²SCAN+rVV10 on a slab, with HSE06 for the band edges that are marked so", "program": "dft", "known_error": "In our tests on ten faces, ionisation energies were on average 0.4 eV off in HSE06 and 0.8 in r²SCAN, and up to 1.1 and 1.7 too low (MgO), and seven faces' affinities 0.3 and 0.4 eV off on average, and up to 0.9 and 1.2; the surface energy is untested."}, "notes": ["The cut breaks 3.3 Cd–Te (2.82 Å) and 3.3 Hg–Te (2.83 Å) bonds per nm², for the two new faces together.", "The slab's two sides end in the same planes, but their atoms may lie differently, so its energy and stress are their means, and any pair of numbers has one for each.", "The slab is bare and stoichiometric. A learned potential (PET-OMat) chose its cut and starting positions, from which r²SCAN+rVV10 relaxed it, with its middle held. A reconstruction may have been missed.", "The remaining notes are on the crystal's structure and ground state.", "The ground state's two gaps alone don't show whether spin–orbit coupling has inverted the bands.", "With spin–orbit coupling a gap in r²SCAN+rVV10 is usually too narrow, unless the bands are inverted, so it needn't be nearer the real one than the gap without."], "caution": "Some of these results are doubtful; see the notes after them.", "values": {"mean_surface_energy_J_per_m2": 0.31, "ionisation_energy_eV": [5.25, 5.26], "electron_affinity_eV": [4.93, 4.94], "ionisation_energy_hse06_eV": [5.46, 5.47], "electron_affinity_hse06_eV": [4.74, 4.75], "mean_tensile_surface_stress_averaged_over_directions_N_per_m": 0.3, "outer_atoms_move_out_from_slab_middle_A": [{"Cd": -0.61, "Te": 0.24, "Hg": -0.62}, {"Cd": -0.6, "Te": 0.24, "Hg": -0.63}]}, "structure": {"cell": {"a": 15.299, "b": 4.614, "c": 7.979, "beta": 100.05}, "sites": [["Hg", "2a", 0, 0, 0], ["Hg", "2a", 0.25, 0, 0.7497], ["Cd", "2a", 0.5001, 0, 0.4996], ["Cd", "2a", 0.7501, 0, 0.2491], ["Te", "2a", 0.1878, 0, 0.0629], ["Te", "2a", 0.4376, 0, 0.812], ["Te", "2a", 0.6872, 0, 0.5613], ["Te", "2a", 0.9374, 0, 0.3134]], "relaxed_in": "r²SCAN+rVV10", "starting_structure": "a calculated one from the Alexandria database", "slab": {"atoms": 64, "thickness_A": 18.4, "surface_cell": {"a": 4.61, "b": 26.06, "gamma": 90.0}}}, "ground_state": {"method": "r²SCAN+rVV10", "program": "dft", "energy_above_hull_meV_per_atom": 5, "magnetic_order": "none"}, "notes_on_the_results": {"notes": ["The values leave out spin–orbit coupling, which takes the crystal's gap from 0.32 to 0.07 eV, and can move both band edges. If it inverts the bands, the real face may have states that cross the gap.", "Another cut of this face gives 0.36 J/m², as the mean of its two sides.", "The remaining notes are on the crystal's structure and ground state.", "In r²SCAN+rVV10, a gap as narrow as this crystal's is often half the real one, or less."]}, "run_times": {"this_property": ["The learned potential PET-OMat, first guess at the structure, which DFT may not use (8 atoms): 10 s on 4 vCPUs (Intel Xeon).", "The learned potential PET-OMat, screening and relaxations of candidate slabs, 4 runs (at most 128 atoms): from 28 s (1 face) to 2.8 min (16 faces) on 16 vCPUs, summing to 4.5 min.", "r²SCAN+rVV10 relaxation in a fixed cell, 9 runs (cell with vacuum): from 38 s (16 atoms, 15 k-points, 6 steps) to 3.7 min (64 atoms, 5 k-points, 8 steps) on 16 vCPUs (AMD EPYC), summing to 15 min.", "r²SCAN+rVV10 single point, 28 runs: from 17 s (8 atoms, 210 k-points) to 4.5 min (64 atoms, 36 k-points, cell with vacuum) on 16 vCPUs, summing to 44 min.", "r²SCAN+rVV10 single point, 4 runs: from 25 s (8 atoms, 120 k-points) to 42 s (16 atoms, 15 k-points, cell with vacuum) on 4 vCPUs (AMD EPYC), summing to 2.2 min.", "r²SCAN+rVV10 single point with band energies, 3 runs (64 atoms, cell with vacuum): from 3.6 min (14 k-points, bands at 13 k-points) to 4.5 min (8 k-points, bands at 17 k-points) on 16 vCPUs (AMD EPYC), summing to 12 min.", "r²SCAN+rVV10 single point with band energies, 2 runs (8 atoms, bands at 1 k-point): 14 s (64 k-points) and 17 s (80 k-points) on 4 vCPUs (AMD EPYC).", "HSE06 single point (8 atoms, 64 k-points): 17 s on 16 vCPUs (AMD EPYC).", "HSE06 single point, 2 runs (40 atoms, cell with vacuum): 30 min (6 k-points) and 36 min (4 k-points) on 32 vCPUs (AMD EPYC).", "HSE06 single point, 2 runs (cell with vacuum): 15 min (16 atoms, 15 k-points) and 75 min (40 atoms, 4 k-points) on 16 vCPUs (AMD EPYC).", "Together these used 80 vCPU-hours.", "These runs were for 7 cuts of its faces together."]}}